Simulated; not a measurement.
{"formula": "Ta2Nb3Au", "space_group": "P4/mmm", "property": "plasma frequency and Fermi velocity", "method": {"name": "r²SCAN", "program": "The DFT code and BoltzTraP2 26.3.1", "known_error": "In our tests on 28 metals, its plasma frequencies missed the measured ones by 13% in the median and were mostly too high, most of all in the magnets Fe and FeSn, at 1.7 and 2.6 times the measured."}, "notes": ["BoltzTraP2 interpolated the bands from 192 irreducible k-points. The sums over the Fermi surface are at 300 K, without spin–orbit coupling. The plasma frequency is Drude's, unscreened. All electrons are taken to have one mean free path λ, which isn't calculated. Correlations that make electrons heavier are left out."], "values": {"plasma_frequency_eV": 5.02, "rms_fermi_velocity_1e5_m_per_s": 4.29, "resistivity_times_mean_free_path_1e-16_ohm_m2": 9.14, "lowest_plasma_frequency_eV": 3.83, "highest_plasma_frequency_eV": 5.51, "resistivity_times_mean_free_path_along_best_axis_1e-16_ohm_m2": 7.63, "resistivity_times_mean_free_path_along_worst_axis_1e-16_ohm_m2": 15.2}, "structure": {"cell": {"a": 3.355, "c": 9.552}, "sites": [["Ta", "2g", 0, 0, 0.1702], ["Nb", "1c", 0.5, 0.5, 0], ["Nb", "2h", 0.5, 0.5, 0.3299], ["Au", "1b", 0, 0, 0.5]], "relaxed_in": "r²SCAN", "starting_structure": "a calculated one from the Alexandria database"}, "ground_state": {"method": "r²SCAN", "program": "dft", "energy_above_hull_meV_per_atom": 66, "magnetic_order": "none"}, "notes_on_the_results": {"notes": ["The plasma frequency is 5.51 eV in the ab plane and 3.83 along c, with a root mean square of 5.02. On their own k-mesh, these sums have 0.94 states per eV and atom at the Fermi level.", "The resistivity times λ is 7.63 × 10⁻¹⁶ Ω m² in the ab plane and 15.2 along c, with a harmonic mean of 9.14."]}, "run_times": {"this_property": ["r²SCAN single point with band energies, 3 runs (6 atoms, 392 k-points): from 14 s (bands at 84 k-points) to 28 s (bands at 320 k-points) on 4 vCPUs (AMD EPYC), summing to 61 s.", "BoltzTraP2, band interpolation and Boltzmann transport, 2 runs (6 atoms): 4 s (7 bands, 84 irreducible k-points) and 5 s (8 bands, 192 irreducible k-points) on 4 vCPUs (AMD EPYC).", "Together these used 4.7 vCPU-minutes."]}}